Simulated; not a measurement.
{"formula": "Zr6PtGe2", "space_group": "P-62m", "property": "Bader charges", "method": {"name": "r²SCAN, with Bader's analysis of the density", "program": "our DFT code", "known_error": "In our tests on over 100 crystals, our DFT code's and VASP's mean charges of an element differed by 0.01 e in the median, and by about 0.3 e at most, in perchlorates, where our DFT code's match a calculation with all the electrons."}, "notes": ["Sites are numbered by element in the order of the structure's list, and are given only where an element's atoms differ by 0.05 e or more.", "A Bader charge is not an oxidation state: in a salt it's usually smaller, and in an alloy it also counts how the atoms share the space.", "Our own script averages the atoms' charges, and gives any maximum of the density on a bond between two like atoms of a non-metal or metalloid to those atoms.", "Electrons between the atoms, as in an electride, count as an atom's unless the density has a maximum there.", "The values leave out spin–orbit coupling."], "structure": {"cell": {"a": 7.625, "c": 3.648}, "sites": [["Zr", "3f", 0.411, 0, 0], ["Zr", "3g", 0.7388, 0, 0.5], ["Pt", "1a", 0, 0, 0], ["Ge", "2d", "1/3", "2/3", 0.5]], "relaxed_in": "r²SCAN", "starting_structure": "a calculated one from the Alexandria database"}, "values": {"mean_charges_e": {"Zr": 1.07, "Pt": -2.58, "Ge": -1.92}, "charges_of_unlike_sites_e": {"Zr1": 1.03, "Zr2": 1.12}, "mean_basin_volumes_Å3": {"Zr": 17.3, "Pt": 27.6, "Ge": 26.0}}, "ground_state": {"method": "r²SCAN", "program": "our DFT code", "energy_above_hull_meV_per_atom": 49, "magnetic_order": "none"}, "run_times": {"this_property": ["Our DFT code, r²SCAN single point with Bader charges (9 atoms, 686 k-points): 47 s on 4 vCPUs (AMD EPYC)."]}}